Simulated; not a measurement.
{"formula": "SnS2O6F2", "space_group": "P2_1/c", "property": "dielectric response", "method": {"name": "r²SCAN perturbation theory for the field, and r²SCAN+rVV10 finite displacements for the vibrations, at 0 K", "program": "dft", "known_error": "In our tests against measurements, in r²SCAN, electronic permittivities of main-group and closed-shell compounds were typically 4% too high (65 crystals), and static ones under 20 were 4% off (85, mostly measured at room temperature)."}, "notes": ["The indices and the reflectance, at normal incidence, hold well below the gap and above the vibrations, and the polarisability is by Clausius and Mossotti's relation. A single permittivity is a mean over directions, and the single index and the reflectance follow from the mean electronic permittivity. The principal indices are listed lowest first, and the birefringence is their spread.", "Tensors have x along a and y in the plane of a and b, and a Born tensor is that of the atom at its site's listed position, with a row for each direction of the field. An element's sites are numbered in the structure's order.", "The listed frequencies are harmonic, at Γ and transverse, with each degenerate set given once. Stability away from Γ wasn't calculated.", "The values leave out spin–orbit coupling.", "The remaining notes are on the crystal's structure and ground state.", "The gap in r²SCAN+rVV10 is typically 20 to 30% too narrow, by our tests."], "values": {"static_permittivity": 11.3, "electronic_permittivity": 2.76, "ionic_permittivity": 8.58, "refractive_index": 1.66, "principal_refractive_indices": [1.617, 1.678, 1.684], "birefringence": 0.067, "reflectance_below_the_gap": 0.062, "electronic_polarisability_Å3_per_formula_unit": 13.7, "static_permittivity_tensor": [[8.19, 0, -3.65], [0, 11.8, 0], [-3.65, 0, 14.0]], "electronic_permittivity_tensor": [[2.66, 0, -0.09], [0, 2.81, 0], [-0.09, 0, 2.79]], "born_charges_e": [{"site": "Sn", "mean": 3.47, "tensor": [[3.29, 0.04, -0.26], [-0.53, 3.56, 0.56], [-0.45, 0.28, 3.56]]}, {"site": "S1", "mean": 3.86, "tensor": [[3.16, 0.12, -0.54], [0.62, 3.74, -0.15], [0.08, -0.22, 4.69]]}, {"site": "S2", "mean": 3.8, "tensor": [[3.96, -0.57, 0.09], [-0.41, 4.19, -0.11], [0.06, -0.43, 3.27]]}, {"site": "O1", "mean": -1.39, "tensor": [[-0.91, -0.5, -0.08], [-0.43, -2.16, -0.42], [-0.11, -0.49, -1.09]]}, {"site": "O2", "mean": -1.61, "tensor": [[-0.76, 0.24, 0.54], [0.3, -1.4, -0.89], [0.24, -0.96, -2.66]]}, {"site": "O3", "mean": -1.68, "tensor": [[-1.15, 0.02, 0.88], [-0.1, -0.93, -0.33], [0.86, -0.35, -2.94]]}, {"site": "O4", "mean": -1.64, "tensor": [[-2.07, 1.11, 0.13], [1.21, -2.12, 0.1], [0.03, 0.21, -0.74]]}, {"site": "O5", "mean": -1.31, "tensor": [[-1.78, 0.63, 0.14], [0.6, -1.44, -0.18], [0.07, -0.18, -0.72]]}, {"site": "O6", "mean": -1.68, "tensor": [[-1.65, 0.58, -0.51], [0.59, -2.05, 0.97], [-0.39, 0.83, -1.34]]}, {"site": "F1", "mean": -0.9, "tensor": [[-0.57, 0.09, -0.29], [0.12, -0.8, 0.5], [-0.2, 0.39, -1.33]]}, {"site": "F2", "mean": -0.93, "tensor": [[-1.49, 0.38, -0.12], [0.26, -0.6, 0.05], [-0.2, 0.03, -0.7]]}], "infrared_active_frequencies_cm-1": [38, 43, 46, 55, 71, 77, 85, 87, 89, 91, 95, 95, 95, 109, 112, 119, 120, 126, 128, 136, 146, 158, 162, 169, 195, 209, 224, 395, 398, 404, 404, 405, 408, 409, 416, 537, 539, 545, 545, 561, 563, 566, 570, 581, 583, 602, 603, 746, 747, 789, 793, 1057, 1065, 1071, 1074, 1161, 1198, 1212, 1257, 1301, 1307, 1313, 1332], "permittivity_that_each_adds": [0.02, 0.11, 0.27, 0.18, 1.05, 0.36, 0.9, 1.7, 0.0, 0.38, 0.12, 0.58, 0.17, 0.06, 0.35, 0.38, 0.05, 0.0, 0.1, 0.26, 0.09, 0.06, 0.31, 0.0, 0.11, 0.07, 0.22, 0.01, 0.01, 0.0, 0.01, 0.01, 0.0, 0.01, 0.0, 0.0, 0.02, 0.01, 0.0, 0.02, 0.01, 0.01, 0.0, 0.01, 0.0, 0.0, 0.03, 0.06, 0.01, 0.06, 0.01, 0.02, 0.0, 0.0, 0.01, 0.09, 0.06, 0.12, 0.04, 0.01, 0.02, 0.0, 0.02], "other_optical_frequencies_cm-1": [26, 34, 40, 43, 50, 62, 65, 77, 77, 79, 86, 90, 91, 97, 105, 110, 113, 117, 120, 127, 139, 146, 157, 157, 163, 167, 172, 191, 207, 234, 396, 400, 404, 405, 407, 408, 413, 415, 538, 544, 545, 545, 561, 561, 568, 569, 585, 586, 601, 603, 764, 767, 802, 810, 1070, 1071, 1080, 1081, 1161, 1178, 1210, 1259, 1293, 1306, 1310, 1330], "highest_polar_longitudinal_frequency_cm-1": 1357}, "structure": {"cell": {"a": 5.161, "b": 9.409, "c": 13.729, "beta": 111.14}, "sites": [["Sn", "4e", 0.011, 0.1982, 0.1669], ["S", "4e", 0.1571, 0.1855, 0.9302], ["S", "4e", 0.4556, 0.0066, 0.6885], ["O", "4e", -0.026, 0.0654, 0.9005], ["O", "4e", 0.1113, 0.2052, 0.3512], ["O", "4e", 0.2022, 0.2435, 0.033], ["O", "4e", 0.2454, 0.0886, 0.7116], ["O", "4e", 0.3236, 0.584, 0.8259], ["O", "4e", 0.461, 0.1168, 0.2421], ["F", "4e", 0.2925, 0.5617, 0.0795], ["F", "4e", 0.4531, 0.1251, 0.9425]], "relaxed_in": "r²SCAN+rVV10", "starting_structure": "a measured one from the Crystallography Open Database"}, "ground_state": {"method": "r²SCAN+rVV10", "program": "dft", "energy_above_hull_meV_per_atom": 47, "magnetic_order": "none"}, "notes_on_the_results": {"notes": ["Light that passes straight through the layers has indices of 1.678 and 1.683, which differ by 0.006.", "For a field straight across the layers the static permittivity is 6.49. Of the 8.58 that the ions add to the mean permittivity, 1.70 comes from the vibration at 87 cm⁻¹ (kinetic energy 52% Sn, 21% F and 18% O), 1.05 from that at 71 cm⁻¹ (46% O, 38% Sn and 11% S) and 0.90 from that at 85 cm⁻¹ (35% Sn, 32% O and 31% F). The lowest vibration that adds 0.1 or more is at 43 cm⁻¹ (50% O and 41% F), and adds 0.11. The polar vibrations' mean frequency, weighted by what each adds and taken over inverse squares, is 87 cm⁻¹.", "The lowest optical vibration's kinetic energy is 52% Sn, 21% O, 16% F and 11% S, and the highest one's 56% O and 44% S.", "The structure's symmetry forbids piezoelectricity.", "The remaining notes are on the crystal's structure and ground state.", "Its volume ends 5% smaller than in the measured structure from which it began. The calculation leaves out thermal and zero-point expansion."]}, "run_times": {"this_property": ["r²SCAN+rVV10 finite-difference Γ-point phonons with their ground state (44 atoms, 16 k-points): 5.8 min on 16 vCPUs (AMD EPYC).", "r²SCAN DFPT permittivity and Born charges with their ground state (44 atoms, 16 k-points, further k-points of its own for the field's response): 51 s on 16 vCPUs (AMD EPYC).", "Together these used 1.8 vCPU-hours."]}}